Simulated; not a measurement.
{"formula": "CaSe", "space_group": "Fm-3m", "property": "dielectric response", "method": {"name": "r²SCAN perturbation theory for the field, and r²SCAN+rVV10 finite displacements for the vibrations, at 0 K", "program": "dft", "known_error": "In our tests against measurements, in r²SCAN, electronic permittivities of main-group and closed-shell compounds were typically 4% too high (65 crystals), and static ones under 20 were 4% off (85, mostly measured at room temperature)."}, "notes": ["The indices and the reflectance, at normal incidence, hold well below the gap and above the vibrations, and the polarisability is by Clausius and Mossotti's relation.", "The listed frequencies are harmonic, at Γ and transverse, with each degenerate set given once. Stability away from Γ wasn't calculated.", "The remaining notes are on the crystal's structure and ground state.", "The gap in r²SCAN+rVV10 is typically 20 to 30% too narrow, by our tests."], "structure": {"cell": {"a": 5.909}, "sites": [["Ca", "4a", 0, 0, 0], ["Se", "4b", 0.5, 0.5, 0.5]], "relaxed_in": "r²SCAN+rVV10", "starting_structure": "a measured one from the Crystallography Open Database"}, "values": {"static_permittivity": 10.8, "electronic_permittivity": 5.11, "ionic_permittivity": 5.65, "refractive_index": 2.26, "principal_refractive_indices": [2.26, 2.26, 2.26], "birefringence": 0.0, "reflectance_below_the_gap": 0.149, "electronic_polarisability_Å3_per_formula_unit": 7.11, "static_permittivity_tensor": [[10.8, 0, 0], [0, 10.8, 0], [0, 0, 10.8]], "electronic_permittivity_tensor": [[5.11, 0, 0], [0, 5.11, 0], [0, 0, 5.11]], "born_charges_e": [{"site": "Ca", "mean": 2.33}, {"site": "Se", "mean": -2.33}], "infrared_active_frequencies_cm-1": [186], "permittivity_that_each_adds": [5.65], "other_optical_frequencies_cm-1": [], "highest_polar_longitudinal_frequency_cm-1": 269}, "measured": ["The measured highest infrared-active phonon that isn't an LO mode is 168 cm⁻¹, by infrared reflection, on a single crystal (quoted by Rakesh Roshan et al., arXiv:2110.13857, 2021).", "A measured frequency includes anharmonicity, which a harmonic one leaves out, and a mode that the measurement doesn't see can lie higher.", "Measured: electronic permittivity 5.1 (rock-salt).", "Measured: electronic permittivity 5.04 (rock-salt).", "Measured: highest zone-centre phonon 168 cm⁻¹ (single crystal, infrared reflection).", "Measured: refractive index 2.274 (B1, at 589 nm).", "Measured: static permittivity 7.8.", "Measured: zone-centre LO phonon 220 cm⁻¹."], "ground_state": {"method": "r²SCAN+rVV10", "program": "dft", "energy_above_hull_meV_per_atom": 0, "magnetic_order": "none"}, "notes_on_the_results": {"notes": ["The ions' part of the static permittivity comes from the vibration at 186 cm⁻¹, whose kinetic energy is 66% Ca and 34% Se.", "The structure's symmetry forbids piezoelectricity."]}, "run_times": {"this_property": ["r²SCAN+rVV10 finite-difference Γ-point phonons with their ground state (2 atoms, 6×6×6 k-mesh): 8 s on 4 vCPUs (AMD EPYC 9R45).", "r²SCAN DFPT permittivity and Born charges with their ground state (2 atoms, 6×6×6 k-mesh, 6×6×6 k-mesh for the field's response in a reduced basis): 18 s on 4 vCPUs (Intel Xeon 6975P-C).", "Together these used 1.7 vCPU-minutes."]}}